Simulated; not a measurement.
{"step": "CH3C* → CH2C* + H*", "face": "θ-CuAl₂(101)", "about": "Part of a network of reactions for the thermal atomic layer deposition of CuAl2 on itself. The slab was cut from the crystal at rev-vdW-DF2's lattice (a = 6.044, c = 4.870 Å), and is 6.3 Å thick, with its lowest 42% of atoms held and Al and Cu outermost. In rev-vdW-DF2 its surface energy is 20% above that of the lowest face that was tried, (001), at chemical potentials midway between those of the film's equilibria with its two neighbouring solids. In rev-vdW-DF2's tests of this slab with Cl, CO and an adatom, a finer k-mesh than the energies' moved an energy of adsorption by up to 0.03 eV (2.5%), a wider cell (where the site was the same) by 0.01 eV (1.1%), and more held layers by 0.11 eV (10.4%), where the percentages are of those energies' mean size. By rev-vdW-DF2's static energies this ending would take up more Al even at the film's Al-poor limit, so a lone fragment here binds to a face that would probably be partly covered. The film is taken to be this form of the crystal, though it may grow in another, or be amorphous.", "method": "Plane-wave PAW DFT in our DFT code. rev-vdW-DF2 made the structures and vibrations, from starts that learned potentials proposed, and r²SCAN+rVV10, optB88-vdW and RPBE are single points on those structures. optB88-vdW is close kin to rev-vdW-DF2, so their agreement shows little, and RPBE has no dispersion, so it binds large fragments too weakly. A star marks what is adsorbed. Each fragment is alone in its cell on a clean face, where a film that grows is crowded and rough. Energies are electronic, with no zero-point energy unless they say so. The slab is Al48Cu24, with its lowest 30 atoms held, in a cell of 1.41 nm² by 22.5 Å, with a dipole correction. Its k-mesh is 2×2 shifted for structures and 3×3 shifted for energies, which are extrapolated from a Gaussian smearing of 0.2 eV. Each energy had a search for lower electronic states. rev-vdW-DF2's also tested for a magnet, and the other methods have spin only where it found one. Wavenumbers are with the slab held still, so by the reduced mass the stretch of a bond to one of its atoms is too low, by up to about half where that atom is much the lighter. Reactants and products are each at their lowest found, and apart, from runs that aren't among those timed here. Atoms count as bonded within 1.22 times the sum of their covalent radii plus 0.1 Å, and hollows of different stacking aren't told apart.", "search": "The learned potential PET-MAD began 18 scans and 40 guesses with the bonds half made, and refined the lowest, which it also tried at 24 other places. Another learned potential climbed from 32 copies of the lowest tops. DFT tried 2 of the lowest paths, and a lower one may exist. Moves between sites and conformers are taken to be faster than the step. One calculator jumped between all these structures, which is the likely cause of any warning on its trajectory's energy.", "known_errors": ["Against 15 barriers of small molecules on Ru, Rh, Ir and NiAl, derived from measurements (three are those of functionals that match molecular beams, one of them RPBE), the mean absolute error was 0.41 eV (46% of the mean size) in rev-vdW-DF2, 0.50 (55%) in r²SCAN+rVV10, 0.35 (39%) in optB88-vdW and 0.16 (18%) in RPBE. On average rev-vdW-DF2 put the 7 from the gas 0.56 eV (77%) too low, the 5 splittings on the surface 0.29 eV (31%) too low and the 3 recombinations 0.28 eV (22%) too high. In rev-vdW-DF2, 29 differences between them of over 0.2 eV (0.87 on average) were 58% off, and 86% had the right sign. So rev-vdW-DF2 missed our pass mark (0.2 eV and 25%, with differences under 50% off and 85% right in sign). RPBE met it. Trends between faces are barely tested. No measured case had a halogen, a precursor or a large ligand, or was on Mo or a silicide.", "A random 162 steps were searched again on PET-MAD alone, about three times as hard and from another seed. In rev-vdW-DF2 its top was over 0.1 eV lower (about 14% of a typical barrier) in 24, and that much higher in 11. Only 10 of the lower ones were converged saddles that lead to the products, and those were at most 0.5 eV lower.", "As a test of the program alone, VASP made r²SCAN+rVV10 single points on the same structures for 1099 steps of smaller fragments without spin. Its barriers differed from our DFT code's by a mean 0.004 eV (0.6% of their mean size), and by at most 0.03."], "outcome": "The top is a saddle that was converged on DFT's forces, with a negative curvature along its mode. DFT relaxations from its two sides gave the structures before and after it. Those could stop at 0.05 eV/Å, so either may be a shelf and no true minimum.", "top_above_the_reactants_eV": {"rev-vdW-DF2": 1.03, "r²SCAN+rVV10": 0.91, "optB88-vdW": 1.09, "RPBE": 1.16, "range": "0.25 eV, 24% of their mean size (0.18 eV without RPBE)"}, "reaction_energy_eV": {"rev-vdW-DF2": 0.14, "r²SCAN+rVV10": 0.1, "optB88-vdW": 0.12, "RPBE": 0.22, "range": "0.12 eV, 83% of their mean size (0.04 eV without RPBE)", "signs": "agree"}, "rates": {"about": "By transition-state theory, at kT/h over the highest in free energy of the top and the two sides, with no tunnelling, diffusion or count of equivalent paths. Where two fragments meet, a constant is per site, and is to be multiplied by both coverages. The adsorbate's atoms vibrate harmonically on a rigid slab, with imaginary modes and those under 50 cm⁻¹ raised to that, which understates the entropy of what is loosely bound.", "°C": [200, 300, 400], "forward": {"rev-vdW-DF2_zero_point_change_to_the_top_eV": -0.15, "rev-vdW-DF2_prefactor_over_the_top_at_300_°C_per_s": "2.5e+12", "log10_rate_constant_per_s": {"rev-vdW-DF2": [3.0, 4.6, 5.8], "r²SCAN+rVV10": [4.2, 5.7, 6.7], "optB88-vdW": [2.3, 4.1, 5.4], "RPBE": [1.6, 3.5, 4.9], "range": [2.6, 2.2, 1.8], "range_without_RPBE": [1.9, 1.6, 1.3]}}, "backward": {"rev-vdW-DF2_zero_point_change_to_the_top_eV": -0.02, "rev-vdW-DF2_prefactor_over_the_top_at_300_°C_per_s": "5.5e+12", "log10_rate_constant_per_s": {"rev-vdW-DF2": [3.5, 5.1, 6.3], "r²SCAN+rVV10": [4.4, 5.9, 6.9], "optB88-vdW": [2.6, 4.4, 5.7], "RPBE": [2.9, 4.6, 5.9], "range": [1.8, 1.5, 1.2], "range_without_RPBE": [1.8, 1.5, 1.2]}}}, "in_rev-vdW-DF2": {"apart": {"CH3C*": "C to 2 Al and 1 Cu", "CH2C*": "C to 2 Al and 1 Cu; C to 1 Cu", "H*": "H to 1 Al and 1 Cu"}, "along_the_path": {"before": {"eV_against_the_top_on_the_structures_mesh": -1.02, "parting_C2–H4_Å": 1.1, "bonded": "C to 2 Al and 1 Cu"}, "top": {"eV_against_the_top_on_the_structures_mesh": 0.0, "parting_C2–H4_Å": 1.53, "bonded": "C to 2 Al and 1 Cu; C to 1 Cu; H to 1 Cu"}, "after": {"eV_against_the_top_on_the_structures_mesh": -0.44, "parting_C2–H4_Å": 2.53, "bonded": "C to 2 Al and 1 Cu; C to 1 Cu; H to 1 Al and 1 Cu"}}, "at_the_top": {"bonds_to_the_slab_Å": {"C1–Al(s)": [1.96, 1.99], "C1–Cu(s)": [2.01], "C2–Cu(s)": [2.19], "H4–Cu(s)": [1.69]}, "own_bonds_Å": {"C1–C2": 1.44, "C2–H3": 1.1, "C2–H5": 1.1}, "bader_charge_e": -1.75, "bader_charges_e": {"C1": -1.5, "C2": -0.08, "H3": 0.05, "H4": -0.26, "H5": 0.05}, "work_function_eV": {"clean": 4.6, "with_it": 4.31}, "d_band_centre_of_the_bonded_atoms_when_clean_eV": -3.3, "largest_move_of_a_slab_atom_Å": 0.26, "wavenumbers_cm-1": "1040i 170 277 383 452 473 482 939 1064 1074 1213 1370 1426 2950 3021", "structure_Å": "C1 0.00 0.00 0.79; C2 -0.43 0.97 1.76; H3 0.28 1.34 2.52; H4 -0.69 2.35 1.15; H5 -1.47 0.92 2.11; Al(s) -1.07 -1.01 -0.55; Cu(s) -0.01 1.71 -0.27; Al(s) 1.74 -0.49 0.03"}}, "doubts": ["Some of these results are doubtful; see the notes after them."], "notes_on_the_results": {"doubts": ["CH2C* moves an atom of the slab by 0.76 Å, so it doesn't simply lie on the face as that was cut."]}, "run_times": ["a search for a fragment's poses with the learned potential PET-MAD (77 atoms): 172 s on 16 vCPUs (AMD EPYC).", "a search for a step's saddles with the learned potential PET-MAD (77 atoms): 882 s on 16 vCPUs (AMD EPYC).", "rev-vdW-DF2 search for a saddle and its ends in our DFT code, with the learned potential PET-MAD choosing the steps (77 atoms): 1,706 s on 16 vCPUs (Intel Xeon).", "rev-vdW-DF2 relaxation of a slab in our DFT code (72 atoms): 53 s on 16 vCPUs (Intel Xeon).", "rev-vdW-DF2 single point on a slab in our DFT code, with a search for lower electronic states, 3 runs (72 to 77 atoms): 18 to 677 s each on 16 vCPUs (AMD EPYC, Intel Xeon).", "r²SCAN+rVV10 single point on a slab in our DFT code, with a search for lower electronic states, 2 runs (72 to 77 atoms): 152 to 178 s each on 16 vCPUs (Intel Xeon).", "optB88-vdW single point on a slab in our DFT code, with a search for lower electronic states, 2 runs (72 to 77 atoms): 28 to 36 s each on 16 vCPUs (AMD EPYC).", "RPBE single point on a slab in our DFT code, with a search for lower electronic states, 2 runs (72 to 77 atoms): 21 to 66 s each on 16 vCPUs (AMD EPYC, Intel Xeon).", "searches for saddles and their ends with a learned potential, and not DFT (77 atoms): 8 s on one shared H100.", "rev-vdW-DF2 force constants of an adsorbate by finite differences in our DFT code (77 atoms): 424 s on 16 vCPUs (AMD EPYC)."]}